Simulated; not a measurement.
{"formula": "FePt7Cu4", "space_group": "C2/m", "property": "electric field gradients and quadrupole couplings", "method": {"name": "r²SCAN", "program": "dft", "known_error": "These runs use the DFT code's usual PAW data, as the ground state did."}, "notes": ["The gradients are for atoms at rest. Vzz is the tensor's principal value of largest size. A coupling is the size of eQVzz/h, for the isotope's tabulated quadrupole moment Q (Stone, IAEA, INDC(NDS)-0833, 2021). A site's number counts its element's sites in the structure's order.", "Spin–orbit coupling is left out, which can move the gradients at and beside Pt. In our tests it moved some heavy elements' by next to nothing, and Bi's in Bi₂Se₃ by over half.", "At Fe, Cu1 and Cu2, a coarser mesh of k-points may change the gradient by up to a quarter, or by 0.04 × 10²¹ V/m² where it is small.", "The gradients are those of the magnetic state, whose order, uneven filling of the orbitals or slight distortion can give a site a gradient or an asymmetry that the structure's symmetry forbids. Where it makes a site's atoms differ, the largest is given. An NQR line leaves out the hyperfine field of that order, which would split it.", "The remaining notes are on the crystal's structure and ground state.", "r²SCAN puts the magnetic metals Cr, Fe and Co too low in energy beside many of their compounds, so one that has been made can seem unstable, most of all where that element is among its competing phases.", "r²SCAN can give a metal moments that are too large, or that the real one lacks, and can choose the wrong order."], "structure": {"cell": {"a": 8.377, "b": 3.867, "c": 10.772, "beta": 106.38}, "sites": [["Fe", "2a", 0, 0, 0], ["Pt", "2c", 0, 0, 0.5], ["Pt", "4i", 0.0042, 0, 0.243], ["Pt", "4i", 0.3358, 0, 0.3387], ["Pt", "4i", 0.3375, 0, 0.0792], ["Cu", "4i", 0.3265, 0, 0.8286], ["Cu", "4i", 0.3328, 0, 0.5852]], "relaxed_in": "r²SCAN", "starting_structure": "a calculated one from the Alexandria database"}, "values": {"sites": {"Fe": {"Vzz_1e21_V_per_m2": -3.44, "asymmetry": 0.22}, "Pt1": {"Vzz_1e21_V_per_m2": -2.99, "asymmetry": 0.26, "Vzz_axis": "at 25° to its shortest bond (to Cu)"}, "Pt2": {"Vzz_1e21_V_per_m2": -3.77, "asymmetry": 0.31, "Vzz_axis": "along its bonds to Cu and Pt"}, "Pt3": {"Vzz_1e21_V_per_m2": -4.38, "asymmetry": 0.28, "Vzz_axis": "at 49° to its shortest bond (to Cu)"}, "Pt4": {"Vzz_1e21_V_per_m2": 9.01, "asymmetry": 0.08, "Vzz_axis": "at 47° to its shortest bond (to Fe)"}, "Cu1": {"Vzz_1e21_V_per_m2": 1.31, "asymmetry": 0.68, "isotope": "63Cu", "quadrupole_coupling_size_MHz": 6.95, "highest_NQR_line_MHz": 3.73}, "Cu2": {"Vzz_1e21_V_per_m2": 1.26, "asymmetry": 0.35, "isotope": "63Cu", "quadrupole_coupling_size_MHz": 6.7, "highest_NQR_line_MHz": 3.42}}}, "ground_state": {"method": "r²SCAN", "program": "dft", "energy_above_hull_meV_per_atom": 45, "magnetic_order": "ferromagnetic"}, "notes_on_the_results": {"notes": ["By Löwdin's projections in the DFT code, Pt2's d orbitals hold 9.08 electrons, and dxy + dx²−y² − (dxz + dyz)/2 − dz² is −0.03, with z along the axis of Vzz; Pt3's d orbitals hold 9.10 electrons, and dxy + dx²−y² − (dxz + dyz)/2 − dz² is −0.05, with z along the axis of Vzz; Pt4's d orbitals hold 9.07 electrons, and dxy + dx²−y² − (dxz + dyz)/2 − dz² is −0.10, with z along the axis of Vzz. These counts move charge from anions to cations, so they compare only between sites with like neighbours, and to about 0.03 electron. A positive imbalance makes Vzz more positive, but uneven p orbitals, which aren't counted, often outweigh it.", "The gradient at Pt1, Pt2, Pt3 and Pt4 is what is left of large parts that cancel.", "We haven't compared a gradient at Pt1, Pt2, Pt3 and Pt4 with measurement, so the known error doesn't cover it."]}, "run_times": {"this_property": ["r²SCAN single point with electric field gradients (12 atoms, 1,152 k-points, spin-polarised): 1.8 min on 16 vCPUs (Intel Xeon).", "r²SCAN single point with electric field gradients on a coarser k-mesh as a check (12 atoms, 540 k-points, spin-polarised): 48 s on 16 vCPUs (Intel Xeon).", "r²SCAN single point (12 atoms, 784 k-points, spin-polarised): 3.1 min on 16 vCPUs (Intel Xeon).", "Together these used 91 vCPU-minutes."]}}